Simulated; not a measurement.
{"material": "amorphous Ta₀.₉Sm₀.₁O₂.₄ on GaN", "family": "amorphous insulators on GaN and silicon carbide", "design": {"channel": "GaN", "host": "Ta", "guest": "Sm", "share": 0.1, "nitrogen": 0}, "what": "one cell of amorphous Ta₀.₉Sm₀.₁O₂.₄", "formula": "Sm3Ta27O72", "method": "Quenched from the melt with the learned potential PET-MAD, which also gave the vibrations, and relaxed with its cell in r²SCAN (our DFT code). The gap with vibrations is from one snapshot, so its difference from the gap at rest is noisy. A gap is at Γ. It passes over one filled level for every 20 anions, and up to as many empty ones that are spread over fewer than ten atoms. The optical permittivity is from r²SCAN in VASP.", "check_against_measurements": {"summary": "Barriers for holes were compared with 18 photoemission values from three groups, mostly of simple oxides on GaN. A change of insulator within one group's values was 0.63 eV off, against 1.03 eV for predicting no change, but among the metal oxides alone it was hardly better than predicting no change. Barriers for electrons failed the same check (1.6 eV off, no better than no change), and oxynitrides, the interface's own dipole and the other properties are unchecked.", "properties": {"barrier for holes": {"bar": "missed, with an error in a change of 0.63 eV, where 0.5 was allowed and predicting no change gives 1.03", "least_change_taken_as_resolved": "0.65 eV"}}, "failed": {"barrier for electrons": "an error in a change of 1.63 eV, against a bar of 0.50 and 1.60 for predicting no change"}}, "known_limit": "Against 12 measured cases on GaN and SiC, ten of this method's conduction edges were within about 0.8 eV, as often high as low. MgO's was about 3 eV too low, and that of an oxide of Al and Ti 1.5 eV too high. So a change in the barrier for electrons between insulators was no better than predicting none. Where our DFT code holds a lanthanide's 4f shell in the core, it uses pslibrary's PAW files with an added f projector. That projector was set by agreement with VASP, so a repeat in VASP isn't wholly independent.", "caveats": ["The learned potential treated Sm as Y. DFT has Sm with its 4f shell in the core, so the edges leave out any 4f levels.", "By our own rule, a cell is partly crystallised if its cations' strongest Bragg peak is over half a perfect crystal's. Glassy ones have 0.15 to 0.4 of it, and some lie between.", "The hybrid's gaps of these glasses can miss those of real films by about 2 eV either way. Silica's is 9.9 eV against a measured 8.9 (Afanas'ev and Stesmans, 2000), and MgO's barriers on GaN are 2.3 eV for holes and 0.1 for electrons, against a measured 1.2 and 2.8 (Supardan and colleagues, 2019)."], "quench_ps": 13.8, "partly_crystallised": false, "density_g_cm3": 6.831, "optical_permittivity_zz": 3.862, "gap_ev": {"r2scan": 4.106, "hse06": 5.169, "dielectric_dependent_pbe0": 6.019, "dielectric_dependent_pbe0_with_vibrations": 5.572}, "cations": {"Sm": {"anions_around": 6.333, "median_bond_angstrom": 2.325}, "Ta": {"anions_around": 5.481, "median_bond_angstrom": 1.942}}, "largest_force_left_ev_angstrom": 0.039, "structure_from_learned_potential": {"lattice_angstrom": [[11.672, 0.0, 0.0], [0.0, 11.672, 0.0], [0.0, 0.0, 11.672]], "sites_fractional": [["O", 0.6292, 0.171, 0.288], ["Ta", 0.2561, 0.2574, 0.5178], ["Ta", 0.011, 0.409, 0.171], ["O", 0.9195, 0.7412, 0.6001], ["Ta", 0.3736, 0.7383, 0.3636], ["O", 0.7629, 0.4175, 0.6703], ["O", 0.6384, 0.9195, 0.6936], ["Ta", 0.2352, 0.3866, 0.9614], ["O", 0.0935, 0.7333, 0.4567], ["O", 0.5961, 0.4353, 0.0547], ["Ta", 0.5567, 0.9966, 0.2675], ["O", 0.1406, 0.3478, 0.8486], ["O", 0.3537, 0.0102, 0.0105], ["O", 0.0217, 0.6734, 0.9974], ["O", 0.2511, 0.0306, 0.7882], ["Ta", 0.5067, 0.3035, 0.3406], ["O", 0.2795, 0.7619, 0.9541], ["O", 0.4506, 0.0444, 0.6492], ["Ta", 0.0735, 0.7781, 0.6418], ["O", 0.7724, 0.0394, 0.9231], ["O", 0.8958, 0.9207, 0.1037], ["Ta", 0.6904, 0.1348, 0.0075], ["O", 0.4393, 0.2764, 0.1929], ["O", 0.6946, 0.2749, 0.9165], ["O", 0.019, 0.2585, 0.2226], ["O", 0.9968, 0.1332, 0.5295], ["O", 0.3108, 0.8311, 0.7616], ["O", 0.7398, 0.1741, 0.6567], ["O", 0.2528, 0.1073, 0.567], ["O", 0.1668, 0.6519, 0.6942], ["Ta", 0.9234, 0.5654, 0.9408], ["O", 0.1193, 0.9488, 0.9822], ["Ta", 0.8549, 0.9347, 0.2501], ["O", 0.3928, 0.3714, 0.9223], ["O", 0.1607, 0.9027, 0.5813], ["O", 0.705, 0.8768, 0.2706], ["O", 0.0215, 0.5266, 0.2752], ["Ta", 0.6533, 0.7296, 0.366], ["O", 0.6322, 0.6317, 0.2238], ["Ta", 0.1111, 0.8555, 0.3476], ["O", 0.9608, 0.4262, 0.0157], ["O", 0.5214, 0.6623, 0.4342], ["O", 0.7913, 0.1971, 0.1166], ["O", 0.7986, 0.5787, 0.0599], ["O", 0.9337, 0.8319, 0.3403], ["Ta", 0.29, 0.6663, 0.7956], ["Ta", 0.2549, 0.9257, 0.9167], ["O", 0.4158, 0.0557, 0.223], ["O", 0.4623, 0.4508, 0.3852], ["Ta", 0.3913, 0.1562, 0.0873], ["Ta", 0.5536, 0.3593, 0.907], ["O", 0.0544, 0.8369, 0.7825], ["Ta", 0.0087, 0.1679, 0.373], ["O", 0.9661, 0.0671, 0.789], ["O", 0.3169, 0.6318, 0.4757], ["Ta", 0.8986, 0.1182, 0.6612], ["O", 0.8728, 0.2737, 0.3944], ["O", 0.2607, 0.2356, 0.0424], ["Ta", 0.5452, 0.9406, 0.5638], ["O", 0.1453, 0.2581, 0.4017], ["O", 0.9358, 0.2805, 0.702], ["O", 0.5162, 0.1883, 0.988], ["O", 0.6679, 0.8361, 0.4931], ["O", 0.1196, 0.7906, 0.2085], ["Ta", 0.6867, 0.5503, 0.7285], ["Ta", 0.6977, 0.5034, 0.1563], ["O", 0.1649, 0.4522, 0.1009], ["O", 0.4093, 0.8558, 0.5522], ["Sm", 0.9394, 0.9296, 0.915], ["O", 0.8507, 0.9695, 0.6057], ["Ta", 0.7718, 0.2552, 0.2689], ["Ta", 0.4302, 0.5253, 0.534], ["O", 0.2551, 0.5516, 0.9133], ["Sm", 0.1914, 0.6606, 0.0915], ["Ta", 0.7772, 0.8327, 0.663], ["Ta", 0.0357, 0.3999, 0.6969], ["O", 0.9973, 0.485, 0.5688], ["O", 0.3973, 0.6029, 0.7015], ["O", 0.3853, 0.2299, 0.4163], ["O", 0.5733, 0.4842, 0.6056], ["Ta", 0.6499, 0.3043, 0.6317], ["O", 0.5424, 0.2967, 0.7488], ["O", 0.6213, 0.026, 0.118], ["Ta", 0.3018, 0.9703, 0.6471], ["O", 0.6555, 0.3807, 0.2783], ["O", 0.5789, 0.5071, 0.8412], ["O", 0.0691, 0.0194, 0.331], ["O", 0.5649, 0.0288, 0.429], ["Sm", 0.9556, 0.6072, 0.4372], ["O", 0.838, 0.4044, 0.1997], ["O", 0.7753, 0.6403, 0.4021], ["O", 0.0041, 0.5171, 0.8077], ["O", 0.8569, 0.0898, 0.3016], ["O", 0.5998, 0.2811, 0.4848], ["O", 0.7975, 0.5905, 0.8352], ["O", 0.6858, 0.6889, 0.6547], ["O", 0.3278, 0.6699, 0.2328], ["O", 0.5018, 0.8402, 0.3027], ["O", 0.1616, 0.3219, 0.6315], ["O", 0.2728, 0.8653, 0.3679], ["O", 0.3491, 0.3944, 0.5659], ["O", 0.8229, 0.8269, 0.8088]]}, "structure_after_r2scan": {"lattice_angstrom": [[11.972, 0.037, -0.12], [0.037, 11.395, -0.096], [-0.12, -0.096, 11.563]], "sites_fractional": [["O", 0.6299, 0.1711, 0.2854], ["Ta", 0.2546, 0.2597, 0.509], ["Ta", 0.0078, 0.4046, 0.1654], ["O", 0.9287, 0.743, 0.6087], ["Ta", 0.3767, 0.7517, 0.3631], ["O", 0.7587, 0.4159, 0.6657], ["O", 0.6479, 0.9299, 0.6979], ["Ta", 0.2406, 0.3797, 0.9629], ["O", 0.1008, 0.7191, 0.4676], ["O", 0.6024, 0.4349, 0.0512], ["Ta", 0.566, 0.0012, 0.2659], ["O", 0.1441, 0.3402, 0.8505], ["O", 0.3552, 0.0052, 0.9924], ["O", 0.0072, 0.6924, 0.9933], ["O", 0.2427, 0.035, 0.7768], ["Ta", 0.5046, 0.3036, 0.3345], ["O", 0.2703, 0.763, 0.9479], ["O", 0.4485, 0.0416, 0.6612], ["Ta", 0.0789, 0.7757, 0.6462], ["O", 0.7749, 0.0297, 0.9268], ["O", 0.8968, 0.9184, 0.1262], ["Ta", 0.6914, 0.1302, 0.0045], ["O", 0.4477, 0.2792, 0.1812], ["O", 0.6933, 0.2703, 0.9113], ["O", 0.0086, 0.2514, 0.2191], ["O", 0.9956, 0.1387, 0.5363], ["O", 0.3111, 0.8287, 0.752], ["O", 0.7416, 0.1718, 0.6544], ["O", 0.2623, 0.103, 0.5494], ["O", 0.1679, 0.6411, 0.6951], ["Ta", 0.9176, 0.5714, 0.9392], ["O", 0.1244, 0.9612, 0.9942], ["Ta", 0.8671, 0.9338, 0.275], ["O", 0.3964, 0.365, 0.9242], ["O", 0.156, 0.9029, 0.5745], ["O", 0.7131, 0.8857, 0.2853], ["O", 0.026, 0.527, 0.2677], ["Ta", 0.6499, 0.7313, 0.3655], ["O", 0.6296, 0.642, 0.2162], ["Ta", 0.1087, 0.85, 0.3668], ["O", 0.954, 0.427, 0.0126], ["O", 0.5216, 0.6658, 0.4336], ["O", 0.7862, 0.1977, 0.1192], ["O", 0.7993, 0.5839, 0.0617], ["O", 0.934, 0.8124, 0.3594], ["Ta", 0.2912, 0.6625, 0.7941], ["Ta", 0.2417, 0.9275, 0.9061], ["O", 0.4242, 0.0537, 0.2157], ["O", 0.4631, 0.4543, 0.3804], ["Ta", 0.3997, 0.1486, 0.0779], ["Ta", 0.5528, 0.3556, 0.9031], ["O", 0.0818, 0.8432, 0.7917], ["Ta", 0.998, 0.1745, 0.3793], ["O", 0.9598, 0.062, 0.7951], ["O", 0.3208, 0.6406, 0.4702], ["Ta", 0.8977, 0.1191, 0.6662], ["O", 0.8763, 0.2898, 0.3979], ["O", 0.2667, 0.2277, 0.0425], ["Ta", 0.5474, 0.9469, 0.5676], ["O", 0.1388, 0.2575, 0.3977], ["O", 0.9373, 0.2834, 0.7115], ["O", 0.5213, 0.1814, 0.979], ["O", 0.6652, 0.8394, 0.4986], ["O", 0.1134, 0.7851, 0.2248], ["Ta", 0.6806, 0.549, 0.7258], ["Ta", 0.6989, 0.5087, 0.1552], ["O", 0.1605, 0.4443, 0.0967], ["O", 0.4158, 0.8583, 0.5428], ["Sm", 0.945, 0.9189, 0.9324], ["O", 0.8542, 0.9686, 0.5981], ["Ta", 0.7708, 0.2611, 0.2709], ["Ta", 0.4293, 0.5308, 0.5299], ["O", 0.2603, 0.546, 0.9129], ["Sm", 0.1857, 0.6608, 0.0933], ["Ta", 0.7783, 0.8368, 0.6626], ["Ta", 0.0424, 0.3972, 0.7024], ["O", 0.0009, 0.4797, 0.5732], ["O", 0.3982, 0.6026, 0.6985], ["O", 0.3801, 0.2373, 0.4038], ["O", 0.5698, 0.482, 0.6036], ["Ta", 0.6471, 0.3012, 0.6284], ["O", 0.541, 0.2906, 0.7432], ["O", 0.6207, 0.0211, 0.1137], ["Ta", 0.3034, 0.9703, 0.6414], ["O", 0.6554, 0.3857, 0.2778], ["O", 0.5766, 0.5074, 0.8392], ["O", 0.0364, 0.0083, 0.3363], ["O", 0.5603, 0.0357, 0.4342], ["Sm", 0.9493, 0.6027, 0.4347], ["O", 0.8377, 0.4097, 0.2028], ["O", 0.7652, 0.6337, 0.4021], ["O", 0.0067, 0.52, 0.8129], ["O", 0.8465, 0.0984, 0.316], ["O", 0.5976, 0.2778, 0.4795], ["O", 0.7938, 0.584, 0.8345], ["O", 0.691, 0.69, 0.6536], ["O", 0.3301, 0.6815, 0.2295], ["O", 0.5067, 0.8439, 0.3011], ["O", 0.1648, 0.316, 0.6309], ["O", 0.2674, 0.8732, 0.3704], ["O", 0.3413, 0.4026, 0.5555], ["O", 0.8318, 0.8208, 0.8072]]}, "run_times": ["r²SCAN and HSE06 on the channel's crystal in our DFT code (4 atoms): 11 s on 16 vCPUs (Intel Xeon).", "melt, quench and vibrations of the glass with PET-MAD, 6 runs (102 atoms): 1,715 to 2,418 s each on 4 vCPUs (AMD EPYC).", "r²SCAN relaxation of the glass in our DFT code, 6 runs (102 atoms): 250 to 516 s each on 16 vCPUs (AMD EPYC, Intel Xeon).", "levels of the glass in our DFT code, once with HSE06 and twice with dielectric-dependent PBE0, 6 runs (102 atoms): 305 to 469 s each on 16 vCPUs (AMD EPYC, Intel Xeon).", "melt and quench of the insulator on the channel with PET-MAD, 10 runs (279 atoms): 1,454 to 2,737 s each on 16 vCPUs (AMD EPYC).", "r²SCAN relaxation of the stack in our DFT code, 10 runs (369 atoms): 457 to 1,137 s each on 16 vCPUs (Intel Xeon)."]}